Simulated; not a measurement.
{"material": "amorphous Ge₈Se₆₅Te₂₇", "family": "infrared chalcogenide glasses", "design": {"base": "Se", "second": "Ge", "second_percent": 8, "third": "Te", "third_percent": 27, "fourth": null, "fourth_percent": 0}, "nominal_atomic_percent": {"Ge": 8.0, "Se": 65.0, "Te": 27.0}, "method": "One cell of this glass, which learned potentials quenched from the melt and DFT then relaxed. One cell's values scatter about the glass's. The melts were cooled under a load, which was chosen to bring six trial glasses near their measured densities. So fast a quench leaves more disorder than a real glass has, and the composition may really crystallise or unmix. VASP then calculated the cells in r²SCAN+rVV10 at one k-point, without spin. A cell counts as relaxed if no force is over 0.15 eV/Å. A learned potential proposes how the ions follow a strain or a field, and directions in which it slides are pinned. That can leave one cell's modulus a fifth too high. The moduli are Voigt's averages, an upper bound. Neighbours are counted within 0.4 Å of the sum of their covalent radii but not across four-membered rings, and their means are over the atoms. The mean bond length averages each kind of bond's median. The formation energy is from the elements' crystals and molecules, whose runs had their own cutoff and k-meshes, with no correction. The electrons' responses are plain r²SCAN's. The spectrum is of independent electrons on a finer mesh, with the empty bands raised by HSE06's shift. Tauc's line is fitted where α is 100,000 to 400,000 per cm. The index is at 1550 nm, from that spectrum alone. The index leaves out the defects' absorption, below the Tauc gap or under 0.25 eV in r²SCAN. A nearly gapless cell's index can be a fifth from the others'.", "check_against_measurements": {"summary": "Against measurements on chalcogenide films and glasses, this method's mean error, and its root-mean-square error in a change, were: density 3% low and 4% (32 cases, and 1 with no value); Young's modulus 14% low and 20% (32 cases); index 7% high and 11% (18 cases); dielectric constant κ 4% high and 24% (8 cases, and 2 with no value); Tauc gap 22% low and 29% (27 cases). Over amorphous materials of all sorts, they were 1% high and 2% for 50 bond lengths, and 1% high and 13% for 53 coordination numbers. Between like materials the Tauc gap did no better than predicting no change. There were too few cases to judge dielectric constant κ. No formation energy or thermal conductivity was compared.", "properties": {"density": {"bar": "met", "least_change_taken_as_resolved": "10%"}, "Young's modulus": {"bar": "missed, with an error in a change of 20%, against a bar of 13% and 44% for predicting no change", "least_change_taken_as_resolved": "22%"}, "refractive index": {"bar": "missed, with an error in a change of 11%, against a bar of 3.5% and 22% for predicting no change", "least_change_taken_as_resolved": "13%"}, "mean bond length": {"bar": "missed, with an error in a change of 2.7% among films, against a bar of 2% and 22% for predicting no change", "least_change_taken_as_resolved": "4%"}, "mean coordination number": {"bar": "missed, with an error in a change of 13% (15% among films), against a bar of 10% and 69% for predicting no change", "least_change_taken_as_resolved": "17%"}}, "failed": {"Tauc gap, between like materials": "an error in a change of 29%, against a bar of 9% and 24% for predicting no change"}}, "atoms_in_the_cell": {"Ge": 8, "Se": 65, "Te": 27}, "density_g_per_cm3": 4.709, "youngs_modulus_gpa": 13.404, "mean_coordination": 2.22, "mean_bond_length_angstrom": 2.494, "formation_energy_ev_per_atom": 0.032, "bulk_modulus_gpa": 10.44, "shear_modulus_gpa": 5.211, "failures": [], "structure_from_the_learned_potential": {"cubic_cell_side_angstrom": 14.725, "positions_angstrom": {"Ge": [[5.21, 10.071, 0.018], [13.983, 8.204, 11.477], [14.697, 0.653, 7.279], [13.117, 0.339, 0.47], [3.679, 13.587, 4.477], [2.328, 11.186, 2.28], [9.741, 13.53, 10.161], [13.548, 12.619, 7.711]], "Se": [[3.594, 5.372, 1.134], [7.069, 1.054, 0.66], [2.847, 14.092, 11.967], [2.404, 13.253, 1.092], [0.371, 10.063, 12.349], [12.046, 2.276, 1.334], [2.04, 1.268, 10.81], [13.706, 13.666, 2.319], [14.305, 2.904, 6.643], [4.19, 9.708, 2.148], [5.025, 2.679, 12.619], [0.547, 3.929, 8.503], [3.816, 11.247, 13.218], [13.074, 8.771, 9.345], [5.936, 9.398, 10.472], [2.825, 0.966, 5.212], [0.483, 10.935, 8.016], [10.497, 4.288, 6.565], [12.21, 13.661, 13.553], [12.845, 4.802, 10.564], [5.238, 4.061, 5.141], [13.671, 14.478, 9.216], [10.374, 0.953, 10.897], [9.124, 9.211, 9.858], [10.378, 2.595, 14.213], [10.665, 4.089, 10.117], [0.801, 6.48, 10.843], [11.038, 2.72, 8.222], [5.806, 13.264, 5.546], [12.718, 5.423, 3.818], [9.253, 13.579, 7.808], [12.317, 5.754, 6.135], [3.466, 3.143, 1.919], [7.323, 10.99, 0.331], [3.728, 12.903, 8.215], [2.949, 7.797, 8.656], [14.575, 4.06, 3.442], [9.112, 0.622, 14.238], [6.635, 9.527, 4.478], [10.455, 6.296, 1.04], [2.632, 4.397, 7.326], [11.589, 12.062, 10.415], [11.239, 9.383, 13.166], [6.265, 6.095, 4.552], [11.439, 11.516, 8.085], [8.567, 5.643, 4.297], [4.23, 14.186, 2.232], [13.864, 1.861, 3.436], [12.399, 7.359, 13.085], [2.394, 0.631, 7.505], [8.062, 12.521, 11.528], [2.72, 7.943, 4.71], [5.468, 2.905, 3.117], [5.414, 7.872, 13.76], [3.77, 5.57, 8.941], [13.854, 13.826, 5.697], [9.762, 14.467, 3.028], [6.887, 5.632, 10.921], [6.19, 13.199, 10.346], [8.088, 1.898, 5.618], [0.45, 0.975, 14.142], [0.684, 7.58, 5.777], [14.022, 9.449, 5.449], [0.285, 10.206, 1.604], [2.183, 11.765, 4.587]], "Te": [[11.417, 12.585, 2.705], [8.079, 1.843, 11.611], [7.383, 0.672, 7.837], [7.411, 3.491, 9.399], [8.839, 8.526, 0.918], [2.049, 5.771, 12.944], [1.929, 12.153, 9.794], [10.447, 1.473, 4.864], [5.251, 0.296, 13.69], [4.4, 8.795, 6.827], [6.512, 7.052, 1.211], [6.961, 11.908, 3.718], [12.099, 8.928, 3.728], [13.813, 2.965, 12.147], [5.858, 11.211, 8.601], [1.63, 6.659, 2.182], [8.861, 5.898, 12.5], [4.373, 2.229, 10.208], [0.131, 13.468, 12.892], [10.355, 10.571, 5.044], [14.611, 4.535, 14.255], [9.04, 4.465, 2.051], [8.441, 9.026, 6.321], [10.857, 7.516, 9.214], [3.577, 9.368, 11.462], [1.194, 8.464, 14.649], [8.773, 8.778, 12.48]]}}, "structure_relaxed_by_dft": {"cubic_cell_side_angstrom": 14.782, "positions_angstrom": {"Ge": [[5.199, 9.981, 14.704], [14.022, 8.098, 11.518], [0.077, 0.663, 7.332], [13.104, 0.283, 0.463], [3.716, 13.678, 4.482], [2.361, 11.268, 2.271], [9.786, 13.601, 10.17], [13.66, 12.698, 7.802]], "Se": [[3.28, 5.452, 1.321], [7.221, 0.747, 0.691], [2.786, 14.252, 12.112], [2.432, 13.327, 1.087], [0.371, 9.982, 12.424], [12.027, 2.265, 1.258], [2.131, 1.322, 10.783], [13.688, 13.79, 2.418], [14.432, 2.888, 6.623], [4.151, 9.701, 2.066], [4.907, 2.728, 12.846], [0.585, 3.969, 8.474], [3.939, 11.28, 13.179], [13.127, 8.752, 9.394], [5.938, 9.459, 10.374], [2.822, 0.967, 5.236], [0.505, 10.978, 8.213], [10.687, 4.361, 6.644], [12.244, 13.601, 13.655], [12.957, 4.795, 10.586], [5.382, 4.057, 5.131], [13.739, 14.595, 9.258], [10.43, 0.963, 10.919], [9.196, 9.133, 9.875], [10.371, 2.487, 14.225], [10.727, 4.142, 10.193], [0.9, 6.471, 10.878], [11.129, 2.773, 8.3], [5.89, 13.391, 5.492], [12.705, 5.547, 3.901], [9.345, 13.638, 7.807], [12.604, 5.742, 6.245], [3.243, 3.213, 2.135], [7.347, 10.838, 0.305], [3.789, 13.017, 8.114], [3.028, 7.89, 8.534], [14.505, 4.105, 3.373], [9.251, 0.424, 14.296], [6.584, 9.62, 4.358], [10.451, 6.15, 0.957], [2.705, 4.374, 7.341], [11.651, 12.138, 10.466], [11.301, 9.342, 13.282], [6.401, 6.094, 4.573], [11.556, 11.551, 8.155], [8.709, 5.636, 4.356], [4.224, 14.32, 2.238], [13.803, 1.895, 3.456], [12.465, 7.303, 13.191], [2.502, 0.738, 7.599], [8.048, 12.605, 11.471], [2.438, 8.054, 4.492], [5.387, 3.004, 3.029], [5.382, 7.77, 13.768], [3.842, 5.649, 8.879], [14.078, 13.854, 5.755], [9.863, 14.628, 3.121], [6.932, 5.632, 10.951], [6.193, 13.295, 10.239], [8.217, 1.975, 5.702], [0.38, 0.959, 14.192], [0.551, 7.823, 5.883], [13.931, 9.623, 5.354], [0.252, 10.337, 1.699], [2.341, 11.76, 4.608]], "Te": [[11.448, 12.657, 2.822], [8.165, 1.855, 11.708], [7.5, 0.688, 7.915], [7.572, 3.496, 9.474], [8.758, 8.404, 0.956], [1.976, 5.823, 13.087], [2.017, 12.35, 9.767], [10.587, 1.534, 4.97], [5.331, 0.342, 13.765], [4.595, 8.891, 6.81], [6.435, 6.925, 1.184], [6.991, 12.009, 3.656], [11.916, 8.834, 3.887], [13.865, 2.925, 12.177], [5.872, 11.254, 8.468], [1.412, 6.815, 2.399], [8.844, 5.845, 12.598], [4.501, 2.292, 10.371], [0.166, 13.526, 12.898], [10.288, 10.64, 5.149], [14.482, 4.586, 14.234], [9.123, 4.381, 2.147], [8.269, 9.096, 6.308], [10.932, 7.503, 9.136], [3.637, 9.412, 11.406], [1.09, 8.675, 14.683], [8.859, 8.68, 12.53]]}}, "run_times": ["melt and quench on a learned NEP in LAMMPS, and an anneal on PET-MAD-S 1.6, 6 runs (100 atoms): 1,018 to 1,848 s each on 4 vCPUs (AMD EPYC).", "r²SCAN+rVV10 relaxation in VASP, 6 runs (100 atoms): 877 to 2,865 s each on 16 vCPUs (AMD EPYC, Intel Xeon).", "r²SCAN response to a field in VASP, 3 runs (100 atoms): 2,375 to 4,124 s each on 16 vCPUs (AMD EPYC, Intel Xeon).", "r²SCAN+rVV10 force constants in VASP, 3 runs (100 atoms): 546 to 683 s each on 16 vCPUs (AMD EPYC, Intel Xeon).", "r²SCAN+rVV10 elastic constants in VASP, 5 runs (100 atoms): 1,035 to 2,158 s each on 16 vCPUs (AMD EPYC, Intel Xeon).", "HSE06 levels in VASP, 3 runs (100 atoms): 199 to 289 s each on 16 vCPUs (AMD EPYC, Intel Xeon).", "r²SCAN optical spectrum in VASP, 3 runs (100 atoms): 523 to 898 s each on 16 vCPUs (AMD EPYC)."]}